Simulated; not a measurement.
{"formula": "Sr2MnNpO6", "space_group": "P2_1/c", "property": "effective masses", "method": {"name": "r²SCAN+U without spin–orbit coupling or phonons, as the bare bands' conductivity masses, averaged over each edge's carriers at 300 K", "program": "The DFT code and BoltzTraP2 26.3.1", "known_error": "We have no test on magnets or on bands as narrow as its electrons', whose masses depend strongly on the functional and the U, and whose real carriers often hop as small polarons."}, "notes": ["A carrier's mass is the harmonic mean over directions.", "The distance to the next band is the least at one k-point, among the states within 0.1 eV of the edge.", "A density-of-states mass is that of one band with both spins which would hold as many carriers.", "The moments are held in their order, which a real crystal may have lost at 300 K. Another order, even of nearly the same energy, can halve or double a heavy mass.", "These masses can depend strongly on the U, and with the same U two codes differed by a quarter in one of our tests. Real carriers in such a crystal may hop as small polarons, which are left out.", "In reality an actinide's 5f bands are much changed by spin–orbit coupling and by correlation, which are left out, so the figures for any edge that is made of them are only a rough guide.", "Coordinates of k are in the reciprocal axes of the conventional cell.", "The remaining notes are on the crystal's structure and ground state.", "A partly filled 5f shell has several states in r²SCAN, and a calculation can end in one that is up to 0.1 eV per atom above the lowest, with another gap and another ranking of the magnetic orders.", "The ground state's moments on neptunium are the spins alone, without the orbital moments that spin–orbit coupling brings. The real moments on neptunium, and their order, may be quite different, or they may vanish.", "r²SCAN puts the filled 5f levels of neptunium too high and the empty ones too low, so the real gap may be much wider than r²SCAN's, as it was by 1.5 to 2 eV in our tests of three dioxides.", "With spin–orbit coupling a gap in r²SCAN+U is usually too narrow, so it needn't be nearer the real one than the gap without.", "r²SCAN+U can choose the wrong magnetic order, or give one to a crystal that really has none."], "caution": "Some of these results are doubtful; see the notes after them.", "structure": {"cell": {"a": 5.807, "b": 5.862, "c": 10.05, "beta": 125.18}, "sites": [["Sr", "4e", 0.2414, 0.0365, 0.749], ["Mn", "2a", 0, 0, 0], ["Np", "2d", 0.5, 0, 0.5], ["O", "4e", 0.1773, 0.2073, 0.4613], ["O", "4e", 0.2516, 0.7165, 0.4581], ["O", "4e", 0.3309, 0.0209, 0.2539]], "relaxed_in": "r²SCAN+U (U = 1.7 eV on Mn)", "starting_structure": "a calculated one from the Alexandria database"}, "values": {"electron_mass_mₑ": 6.5, "electron_masses_by_direction_mₑ": {"at 10° from c": 5.8, "along b": 6.8, "at 10° from the normal to the bc plane": 6.9}, "electron_density_of_states_mass_mₑ": 5.7, "effective_density_of_conduction_states_at_300_K_per_cm3": 3.4e+20, "conduction_bottom_at": "Γ", "distance_to_the_next_conduction_band_of_its_spin_eV": 0.0, "distance_to_the_conduction_bottom_of_the_other_spin_eV": 0.2, "hole_mass_mₑ": 2.0, "hole_masses_by_direction_mₑ": {"at 6° from the normal to the ab plane": 1.4, "along b": 2.3, "at 6° from a": 3.5}, "hole_density_of_states_mass_mₑ": 1.6, "effective_density_of_valence_states_at_300_K_per_cm3": 5e+19, "valence_top_at": "Γ", "distance_to_the_next_valence_band_of_its_spin_eV": 0.0, "distance_to_the_valence_top_of_the_other_spin_eV": 1.66}, "ground_state": {"method": "r²SCAN+U", "program": "dft", "energy_above_hull_meV_per_atom": 0, "magnetic_order": "ferromagnetic"}, "notes_on_the_results": {"notes": ["HSE06 puts the conduction bottom at zone-boundary point k = (0, 0.5, 0.5), so the electrons' masses may differ from these."]}, "run_times": {"this_property": ["r²SCAN+U single point with band energies, 5 runs (20 atoms, 150 k-points, spin-polarised): from 72 s (bands at 63 k-points) to 6.5 min (bands at 289 k-points) on 16 vCPUs (Intel Xeon), summing to 13 min.", "BoltzTraP2, band interpolation and Boltzmann transport (20 atoms, 18 bands, 577 irreducible k-points): 8 s on 4 vCPUs (AMD EPYC).", "Together these used 3.6 vCPU-hours."]}}